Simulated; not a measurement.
{"material": "HfGa₂ on Ga₂AsP(110)", "family": "metallic compounds on III–V and II–VI semiconductors", "design": {"semiconductor": "Ga2AsP", "face": "(110)", "contact": "HfGa2"}, "name": "HfGa₂ on Ga₂AsP(110)", "semiconductor": "Ga2AsP", "semiconductor_face": "(110)", "contact": "HfGa2", "contact_structure": "relaxed from COD 1522868", "contact_space_group": "I4_1/amd", "spin": "none, so any magnetic order is left out", "terminating_element": null, "segregated_element": null, "method": "Periodic cells of alternating semiconductor and contact, each with two interfaces and its own orientation of the contact, which takes the strain. The learned potential PET-MAD chose each cell's endings and arrangement. Our DFT code then relaxed all but the semiconductor's middle in r²SCAN (PAW, 480 eV). A barrier joins r²SCAN's Fermi level to the bulk's HSE06 band edges through the electrostatic potential in that middle, with spin–orbit coupling in the valence edge. It and the interface energy are means of the cell's two interfaces. The interface energy is against the bulk semiconductor and the strained contact, whose strain energy is the learned potential's, at the chemical potentials given, which are in the middle of any range that is left free, and against the pure element for any added atoms. That with no reservoir has each cell at the potentials that favour it least, of those that the two crystals allow with the difference between the two mixed elements held as given. A relaxation has settled once its forces are under 0.12 eV/Å and the next step promises under 0.03 eV, or once they are under 0.35 eV/Å and two steps have gained under 0.03 eV.", "check_against_measurements": {"summary": "This method failed its comparison with measurements on such contacts. Against 47 published barriers of cleanly laid contacts on III–V crystals, nearly all pure metals and two on an antimony-covered face, it was 0.30 eV off (root mean square), and 0.19 eV too low on average. The difference between two contacts on one crystal was 0.22 eV off, which is worse than the 0.17 eV of predicting none, though the difference between two semiconductors under one metal did beat that. These compounds, the ordered alloys and interface energies are unchecked. So these values are this method's, and aren't known to be a real contact's.", "properties": {}}, "notes": ["with one cell, the barrier is that of the arrangement found, and another search could give a different one", "arsenic's chemical potential is against its layers as r²SCAN relaxed them, which lie much further apart than in grey arsenic", "every interface is clean and at 0 K; the search lets the outer 3 to 4 Å of each crystal mix, which for a reactive metal can take up most or all of the contact, as that may be only 11 Å thick", "the search is short and can miss the lowest arrangement, and the barriers have no image lowering or band bending", "the k-mesh is shifted to leave out the zone's centre, so states at a band's very edge aren't sampled; a negative barrier means that the Fermi level lies in the band, and its size is rough", "VASP supplied the band edges' small steps from the k-mesh to the true extrema, and the spin–orbit shift", "the two mixed elements' chemical potentials differ as the energies of formation of GaAs and GaP do, or as nearly as the contact allows", "Ga₂AsP is an ordered crystal, which stands for the alloy with equal parts"], "electron_barrier_eV": 0.94, "hole_barrier_eV": 0.87, "hse06_band_gap_eV": 1.81, "interface_energy_J_per_m2": 1.03, "interface_energy_with_no_reservoir_J_per_m2": 1.58, "values_are": "means over the cells", "cells_without_a_result": 0, "barrier_standard_error_eV": 0.14, "barrier_standard_error_is": "from the 0.14 eV by which such a contact's cells usually scatter", "chemical_potentials_against_the_elements_eV": {"Ga": -0.38, "As": -0.51, "P": -0.66, "Hf": -0.75}, "cells": [{"contact_face": "(001)", "contact_strains_percent": [3.4, -2.4], "area_angstrom2": 65.6, "formula": "As21Ga79Hf26P18", "electron_barrier_eV": 0.94, "hole_barrier_eV": 0.87, "interface_energy_J_per_m2": 1.03, "k_mesh": [6, 2, 1], "largest_force_eV_per_angstrom": 0.073, "relaxation_settled": true, "thickest_mixed_layer_angstrom": 0.4, "contact_atoms": 66, "contact_atoms_over_3.6_angstrom_from_the_semiconductors": 49, "structure_from_the_learned_potential": {"lattice_angstrom": [[0.0, 5.561, 0.0], [-11.791, 0.0, 0.0], [-0.276, -0.882, 43.439]], "species": ["Hf", "Hf", "Hf", "Hf", "Ga", "Ga", "Ga", "Ga", "Ga", "Ga", "Ga", "Ga", "Hf", "Hf", "Hf", "Hf", "Ga", "Ga", "As", "Ga", "As", "As", "Hf", "P", "P", "P", "Ga", "Ga", "Ga", "Ga", "Ga", "Ga", "As", "As", "As", "Ga", "P", "Ga", "P", "Ga", "P", "As", "Ga", "As", "Ga", "As", "Ga", "Ga", "P", "Ga", "P", "Ga", "P", "As", "Ga", "As", "Ga", "As", "Ga", "Ga", "P", "Ga", "P", "Ga", "P", "As", "Ga", "As", "Ga", "As", "Ga", "Ga", "P", "Ga", "P", "Ga", "P", "As", "As", "As", "Ga", "Ga", "Ga", "Ga", "Ga", "P", "Ga", "P", "P", "As", "Hf", "As", "Ga", "Ga", "Ga", "As", "Hf", "Hf", "Hf", "Hf", "Ga", "Ga", "Ga", "Ga", "Ga", "Ga", "Ga", "Ga", "Hf", "Hf", "Hf", "Hf", "Ga", "Ga", "Ga", "Ga", "Ga", "Ga", "Ga", "Ga", "Hf", "Hf", "Hf", "Hf", "Ga", "Ga", "Ga", "Ga", "Ga", "Ga", "Ga", "Ga", "Hf", "Hf", "Hf", "Hf", "Ga", "Ga", "Ga", "Ga", "Ga", "Ga", "Ga", "Ga"], "cartesian_positions_angstrom": [[-9.854, 1.938, -16.64], [-3.921, 1.929, -16.535], [-6.913, 4.632, -16.55], [-1.0, 4.895, -16.544], [-9.824, 4.732, -16.288], [-6.91, 1.835, -16.258], [-1.019, 2.098, -16.207], [-3.946, 4.732, -16.124], [-11.255, 3.379, -14.588], [-5.396, 3.129, -14.492], [-8.42, 0.468, -14.462], [-2.392, 0.898, -14.318], [-8.392, 3.226, -14.051], [-11.202, 0.581, -14.017], [-5.645, 0.323, -13.922], [-2.281, 3.753, -13.882], [-0.923, 2.046, -12.127], [-6.466, 2.308, -12.064], [-7.486, 4.693, -12.084], [-10.159, 2.451, -11.997], [-4.196, 4.33, -11.996], [-0.106, 4.474, -11.966], [-3.724, 1.619, -11.897], [-1.981, 1.416, -9.869], [-9.845, 1.409, -9.834], [-5.833, 1.461, -9.818], [-7.85, 5.672, -9.868], [-0.007, 5.58, -9.791], [-3.965, 5.446, -9.75], [-9.811, 2.713, -7.869], [-1.943, 2.723, -7.856], [-5.908, 2.744, -7.841], [-7.862, 4.181, -7.924], [-11.778, 4.143, -7.854], [-3.919, 4.132, -7.779], [-7.868, 0.027, -5.911], [-9.818, 1.384, -5.899], [-3.929, 0.084, -5.859], [-5.909, 1.388, -5.897], [0.012, 0.036, -5.89], [-1.954, 1.382, -5.9], [-7.861, 4.171, -3.931], [-9.826, 2.732, -3.931], [-3.93, 4.171, -3.931], [-5.896, 2.732, -3.931], [0.0, 4.171, -3.931], [-1.965, 2.732, -3.931], [-7.861, 0.049, -1.965], [-9.826, 1.39, -1.965], [-3.93, 0.049, -1.965], [-5.896, 1.39, -1.965], [0.0, 0.049, -1.965], [-1.965, 1.39, -1.965], [-7.861, 4.171, 0.0], [-9.826, 2.732, 0.0], [-3.93, 4.171, 0.0], [-5.896, 2.732, 0.0], [0.0, 4.171, 0.0], [-1.965, 2.732, 0.0], [-7.861, 0.049, 1.965], [-9.826, 1.39, 1.965], [-3.93, 0.049, 1.965], [-5.896, 1.39, 1.965], [0.0, 0.049, 1.965], [-1.965, 1.39, 1.965], [-7.861, 4.171, 3.931], [-9.826, 2.732, 3.931], [-3.93, 4.171, 3.931], [-5.896, 2.732, 3.931], [0.0, 4.171, 3.931], [-1.965, 2.732, 3.931], [-7.882, 0.033, 5.903], [-9.838, 1.402, 5.935], [-3.93, 0.094, 5.827], [-5.921, 1.372, 5.882], [0.006, 0.019, 5.935], [-1.943, 1.387, 5.893], [-3.951, 4.047, 7.648], [-7.843, 4.167, 7.891], [-0.016, 4.224, 7.992], [-9.84, 2.799, 7.89], [-1.944, 2.713, 7.869], [-5.923, 2.669, 7.865], [-3.948, 5.506, 9.465], [-7.893, 5.662, 9.795], [-2.096, 1.393, 9.827], [-11.813, 5.756, 9.954], [-9.794, 1.508, 9.87], [-5.85, 1.382, 9.875], [-3.956, 4.147, 11.607], [-3.927, 1.429, 11.864], [-8.067, 4.788, 12.067], [-9.054, 2.227, 12.09], [-6.428, 2.866, 12.15], [-1.61, 3.042, 12.235], [-0.084, 4.966, 12.262], [-10.019, 4.02, 14.037], [-7.155, 0.978, 14.075], [-1.388, 1.052, 14.156], [-4.25, 3.848, 14.226], [-10.118, 1.219, 14.447], [-4.245, 1.077, 14.573], [-7.087, 3.8, 14.678], [-1.369, 3.82, 14.763], [-8.629, 2.479, 16.281], [-11.595, 5.281, 16.314], [-5.708, 5.231, 16.39], [-2.78, 2.435, 16.454], [-11.535, 2.483, 16.665], [-8.658, 5.282, 16.67], [-2.792, 5.246, 16.772], [-5.681, 2.421, 16.781], [-1.218, 3.886, 18.593], [-10.118, 1.091, 18.609], [-7.17, 3.879, 18.604], [-4.223, 1.074, 18.67], [-10.106, 3.867, 18.615], [-7.213, 1.09, 18.639], [-4.222, 3.852, 18.688], [-1.266, 1.108, 18.605], [-11.597, 2.479, 20.525], [-8.651, 5.248, 20.529], [-5.728, 2.459, 20.543], [-2.706, 5.262, 20.534], [-11.584, 5.258, 20.88], [-8.651, 2.471, 20.877], [-5.69, 5.242, 20.885], [-2.761, 2.479, 20.876], [-10.126, 3.866, 22.711], [-7.173, 1.051, 22.714], [-4.224, 3.872, 22.692], [-1.277, 1.096, 22.716], [-1.313, 3.872, 23.055], [-10.117, 1.088, 23.044], [-7.139, 3.829, 23.067], [-4.228, 1.093, 23.069], [-2.742, 2.494, 25.01], [-11.635, 5.299, 24.909], [-8.632, 2.442, 24.927], [-5.712, 5.245, 24.99], [-2.779, 5.27, 24.966], [-11.584, 2.536, 24.96], [-8.631, 5.217, 24.957], [-5.636, 2.469, 25.014]]}, "structure_relaxed_in_r2scan": {"lattice_angstrom": [[0.0, 5.561, 0.0], [-11.791, 0.0, 0.0], [-0.263, -0.856, 43.422]], "species": ["Hf", "Hf", "Hf", "Hf", "Ga", "Ga", "Ga", "Ga", "Ga", "Ga", "Ga", "Ga", "Hf", "Hf", "Hf", "Hf", "Ga", "Ga", "As", "Ga", "As", "As", "Hf", "P", "P", "P", "Ga", "Ga", "Ga", "Ga", "Ga", "Ga", "As", "As", "As", "Ga", "P", "Ga", "P", "Ga", "P", "As", "Ga", "As", "Ga", "As", "Ga", "Ga", "P", "Ga", "P", "Ga", "P", "As", "Ga", "As", "Ga", "As", "Ga", "Ga", "P", "Ga", "P", "Ga", "P", "As", "Ga", "As", "Ga", "As", "Ga", "Ga", "P", "Ga", "P", "Ga", "P", "As", "As", "As", "Ga", "Ga", "Ga", "Ga", "Ga", "P", "Ga", "P", "P", "As", "Hf", "As", "Ga", "Ga", "Ga", "As", "Hf", "Hf", "Hf", "Hf", "Ga", "Ga", "Ga", "Ga", "Ga", "Ga", "Ga", "Ga", "Hf", "Hf", "Hf", "Hf", "Ga", "Ga", "Ga", "Ga", "Ga", "Ga", "Ga", "Ga", "Hf", "Hf", "Hf", "Hf", "Ga", "Ga", "Ga", "Ga", "Ga", "Ga", "Ga", "Ga", "Hf", "Hf", "Hf", "Hf", "Ga", "Ga", "Ga", "Ga", "Ga", "Ga", "Ga", "Ga"], "cartesian_positions_angstrom": [[-9.865, 1.922, -16.695], [-3.952, 1.934, -16.65], [-6.926, 4.652, -16.607], [-1.006, 4.782, -16.613], [-9.841, 4.71, -16.233], [-6.896, 1.862, -16.251], [-1.062, 1.978, -16.203], [-3.936, 4.734, -16.098], [-11.286, 3.311, -14.622], [-5.385, 3.186, -14.544], [-8.468, 0.527, -14.479], [-2.561, 0.72, -14.376], [-8.426, 3.276, -14.059], [-11.305, 0.546, -14.033], [-5.526, 0.398, -13.926], [-2.327, 3.533, -13.951], [-0.947, 1.982, -12.086], [-6.597, 2.252, -12.119], [-7.449, 4.804, -12.184], [-10.185, 2.446, -11.994], [-4.17, 4.439, -12.01], [-0.164, 4.461, -11.984], [-3.821, 1.775, -11.8], [-2.002, 1.449, -9.824], [-9.866, 1.378, -9.829], [-5.844, 1.461, -9.816], [-7.842, 5.668, -9.903], [-0.057, 5.574, -9.814], [-3.944, 5.466, -9.738], [-9.811, 2.704, -7.884], [-1.934, 2.734, -7.831], [-5.908, 2.739, -7.842], [-7.86, 4.179, -7.937], [-11.769, 4.152, -7.85], [-3.919, 4.133, -7.777], [-7.863, 0.027, -5.925], [-9.809, 1.392, -5.898], [-3.927, 0.082, -5.867], [-5.905, 1.389, -5.888], [0.022, 0.043, -5.897], [-1.948, 1.382, -5.882], [-7.861, 4.171, -3.931], [-9.826, 2.732, -3.931], [-3.93, 4.171, -3.931], [-5.896, 2.732, -3.931], [0.0, 4.171, -3.931], [-1.965, 2.732, -3.931], [-7.861, 0.049, -1.965], [-9.826, 1.39, -1.965], [-3.93, 0.049, -1.965], [-5.896, 1.39, -1.965], [0.0, 0.049, -1.965], [-1.965, 1.39, -1.965], [-7.861, 4.171, 0.0], [-9.826, 2.732, 0.0], [-3.93, 4.171, 0.0], [-5.896, 2.732, 0.0], [0.0, 4.171, 0.0], [-1.965, 2.732, 0.0], [-7.861, 0.049, 1.965], [-9.826, 1.39, 1.965], [-3.93, 0.049, 1.965], [-5.896, 1.39, 1.965], [0.0, 0.049, 1.965], [-1.965, 1.39, 1.965], [-7.861, 4.171, 3.931], [-9.826, 2.732, 3.931], [-3.93, 4.171, 3.931], [-5.896, 2.732, 3.931], [0.0, 4.171, 3.931], [-1.965, 2.732, 3.931], [-7.878, 0.041, 5.908], [-9.83, 1.416, 5.938], [-3.928, 0.098, 5.831], [-5.92, 1.376, 5.882], [0.015, 0.033, 5.933], [-1.936, 1.389, 5.884], [-3.946, 4.037, 7.631], [-7.833, 4.183, 7.896], [-0.01, 4.241, 7.982], [-9.833, 2.817, 7.9], [-1.93, 2.719, 7.852], [-5.92, 2.666, 7.874], [-3.931, 5.497, 9.445], [-7.924, 5.684, 9.815], [-2.09, 1.385, 9.785], [-11.79, 5.77, 9.963], [-9.798, 1.551, 9.888], [-5.837, 1.372, 9.871], [-3.961, 4.146, 11.58], [-3.864, 1.411, 11.858], [-8.054, 4.805, 12.076], [-9.009, 2.173, 12.13], [-6.434, 2.86, 12.108], [-1.66, 3.077, 12.244], [-0.103, 4.93, 12.256], [-10.01, 3.994, 14.04], [-7.131, 0.978, 14.052], [-1.384, 1.031, 14.13], [-4.258, 3.87, 14.227], [-10.118, 1.197, 14.44], [-4.229, 1.076, 14.574], [-7.085, 3.773, 14.672], [-1.392, 3.8, 14.748], [-8.638, 2.459, 16.272], [-11.581, 5.279, 16.277], [-5.714, 5.246, 16.349], [-2.784, 2.417, 16.425], [-11.57, 2.485, 16.659], [-8.641, 5.26, 16.66], [-2.802, 5.218, 16.769], [-5.678, 2.432, 16.781], [-1.221, 3.885, 18.6], [-10.132, 1.067, 18.563], [-7.161, 3.888, 18.607], [-4.245, 1.048, 18.644], [-10.097, 3.849, 18.588], [-7.23, 1.104, 18.617], [-4.211, 3.826, 18.67], [-1.29, 1.108, 18.59], [-11.574, 2.46, 20.494], [-8.666, 5.247, 20.504], [-5.72, 2.45, 20.528], [-2.727, 5.251, 20.52], [-11.603, 5.237, 20.83], [-8.641, 2.468, 20.84], [-5.7, 5.23, 20.856], [-2.753, 2.468, 20.843], [-10.133, 3.848, 22.684], [-7.179, 1.06, 22.682], [-4.229, 3.846, 22.676], [-1.26, 1.079, 22.668], [-1.301, 3.854, 22.993], [-10.113, 1.07, 22.969], [-7.163, 3.84, 23.012], [-4.23, 1.069, 22.999], [-2.755, 2.497, 24.906], [-11.62, 5.266, 24.856], [-8.639, 2.438, 24.874], [-5.705, 5.224, 24.928], [-2.757, 5.261, 24.908], [-11.588, 2.492, 24.895], [-8.648, 5.214, 24.901], [-5.684, 2.457, 24.91]]}}], "notes_on_the_results": {"notes": ["the search could add or remove atoms at the chemical potentials given, as if from a reservoir, and the interface energy includes what that gained; had the two crystals been their only source, with pure elements left over or the alloy's proportions shifted, the same cells would give 1.58 J/m², or less if those elements reacted in turn"]}, "run_times": ["structure search with the learned potential PET-MAD (144 atoms): 1,284 s on 16 vCPUs (AMD EPYC).", "r²SCAN relaxation in our DFT code (144 atoms): 300 s on 16 vCPUs (AMD EPYC).", "r²SCAN single point in our DFT code (144 atoms): 1,648 s on 16 vCPUs (AMD EPYC)."]}